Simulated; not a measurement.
{"formula": "ScMgPd", "space_group": "I4mm", "property": "orbital make-up of the electronic states", "method": {"name": "r²SCAN, with Löwdin's projections of the states", "program": "our DFT code", "known_error": "In our tests on 61 crystals, our DFT code and VASP agreed within 0.05 eV on a centre and 1 point on a share nine times in ten, but another choice of orbitals often changes a share by 10 to 60% of itself, and typically moves a centre by 0.1 eV, or by 0.3 for an early metal's d and 0.7 for a metal's p."}, "notes": ["Our DFT code projects the states on free atoms' orbitals, made orthogonal by Löwdin's method, and our own script averages over energy, so counts and shares are approximate.", "A shell's centre is the mean energy of the middle 80% of its filled states, over all its element's atoms, and its marks are the means around their 10% and 90% points. Its count includes its share of the bonds, so a formally empty shell has one too.", "Energies are from the Fermi level, and states are counted down to −12 eV, or −17 for Sc 3d. A shell may have gaps between its marks, so its centre is a mean and needn't be a level. Weight in a distant band can pull a mark far out, and the centre too.", "Densities of states are of both spins, and are converged to about 5%, except beside narrow peaks and in dips. Those at the Fermi level are averaged over about 0.1 eV, so beside a steep edge they take in its tail.", "The rest of the states lies in shells that aren't named, such as most elements' outer s, or in no orbital, as between the atoms. Most metals' empty p shells aren't projected on, so their neighbours' counts and shares take in part of that weight.", "The d shell of Sc is wide enough to take in part of the neighbours' states, so its weight in the filled states and at the Fermi level can be too high."], "caution": "The crystal's structure or ground state is in some doubt; see the notes after the results.", "structure": {"cell": {"a": 3.397, "c": 9.864}, "sites": [["Sc", "2a", 0, 0, 0], ["Mg", "2a", 0, 0, 0.2961], ["Pd", "2a", 0, 0, 0.6422]], "relaxed_in": "r²SCAN", "starting_structure": "a calculated one from the Alexandria database"}, "values": {"filled_shells": {"Sc 3d": {"electrons_per_atom": 1.9, "centre_eV": -1.96, "lower_mark_eV": -4.2, "upper_mark_eV": -0.4}, "Pd 4d": {"electrons_per_atom": 9.4, "centre_eV": -3.59, "lower_mark_eV": -4.4, "upper_mark_eV": -2.6}}, "states_at_the_fermi_level_per_eV_per_atom": 0.35, "mean_states_per_eV_per_atom_in_ranges_from_the_fermi_level": {"−1.5 to 0 eV": 0.51, "−0.3 to 0 eV": 0.32, "0 to 0.3 eV": 0.39, "0 to 1.5 eV": 0.92}, "shares_at_the_fermi_level_percent": {"Sc 3d": 51, "Pd 4d": 10, "the rest": 39}, "states_at_the_fermi_level_per_eV_per_atom_of_its_element": {"Sc 3d": 0.53, "Pd 4d": 0.1}}, "ground_state": {"method": "r²SCAN", "program": "our DFT code", "energy_above_hull_meV_per_atom": 49, "magnetic_order": "none"}, "notes_on_the_results": {"notes": ["Within 1.5 eV of the Fermi level the density of states, per eV and atom and averaged over about 0.1 eV, is highest (1.42) at +0.70 eV. It stays above half of that from +0.38 to +0.97 eV. Within 1.5 eV of the Fermi level it is lowest (0.32) at −0.10 eV.", "The remaining notes are on the crystal's structure and ground state.", "Another structure of this formula, one built by analogy with a form of ScPdZn, in space group Cmcm, lies 47 meV per atom below the crystal."]}, "run_times": {"this_property": ["Our DFT code, r²SCAN single point with density of states (3 atoms, 11×11×11 k-mesh, 20×20×20 k-mesh for the density of states): 42 s on 4 vCPUs (Intel Xeon)."]}}